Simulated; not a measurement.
{"formula": "Dy3Cu4Si4", "space_group": "Immm", "property": "Bader charges", "method": {"name": "r²SCAN, with Bader's analysis of the density", "program": "our DFT code", "known_error": "In our tests on ten compounds of lanthanides with 4f in the core, our DFT code's charge on the lanthanide was 0.03 to 0.08 e higher than VASP's, and no other element's differed by more."}, "notes": ["Sites are numbered by element in the order of the structure's list, and are given only where an element's atoms differ by 0.05 e or more.", "A Bader charge is not an oxidation state: in a salt it's usually smaller, and in an alloy it also counts how the atoms share the space.", "Our own script averages the atoms' charges, and gives any maximum of the density on a bond between two like atoms of a non-metal or metalloid to those atoms.", "Electrons between the atoms, as in an electride, count as an atom's unless the density has a maximum there.", "The remaining notes are on the crystal's structure and ground state.", "Dy is calculated as trivalent, with its 4f electrons held in the core, so their moment and levels are left out. Its PAW file is pslibrary's, regenerated with an added f projector that was set by agreement with VASP."], "structure": {"cell": {"a": 4.118, "b": 6.505, "c": 13.631}, "sites": [["Dy", "2a", 0, 0, 0], ["Dy", "4j", 0.5, 0, 0.3696], ["Cu", "8l", 0, 0.31, 0.3313], ["Si", "4h", 0, 0.1845, 0.5], ["Si", "4i", 0, 0, 0.216]], "relaxed_in": "r²SCAN", "starting_structure": "a calculated one from the Materials Project"}, "values": {"mean_charges_e": {"Dy": 1.54, "Cu": -0.31, "Si": -0.85}, "charges_of_unlike_sites_e": {"Si1": -1.03, "Si2": -0.66}, "mean_basin_volumes_Å3": {"Dy": 15.8, "Cu": 14.2, "Si": 19.6}}, "ground_state": {"method": "r²SCAN", "program": "our DFT code", "energy_above_hull_meV_per_atom": 6, "magnetic_order_without_4f_moments": "none"}, "run_times": {"this_property": ["Our DFT code, r²SCAN single point with Bader charges (11 atoms, 480 k-points): 47 s on 4 vCPUs (AMD EPYC)."]}}